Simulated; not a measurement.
{"formula": "CaTa2O6", "space_group": "Pnma", "property": "the electronic and static permittivities, Born charges and optical vibrations at Γ", "method": {"name": "the dielectric response, starting from the crystal as relaxed in HSEsol", "program": "our DFT code", "run_in": "HSEsol", "by_quantity": ["birefringence: HSEsol, of the electrons alone, at long wavelengths; in size", "refractive index: HSEsol, of the electrons alone, at long wavelengths"], "in_general": "Perturbation theory gives the electronic permittivity and, except in most magnets, the Born charges. Where it can't take the ground state's functional, another stands in. Harmonic vibrations give the ions' part. Against measurements, r²SCAN's electronic permittivity was typically 5% off (HSE06's 2%), at worst 31% high or 66% low, and the top frequency 3%. Across 120 crystals, r²SCAN's static permittivity was typically 4% off below 20, and 21% above. Our DFT code gives the electrons' response and force constants. A repeat uses VASP. Our own scripts take slopes where runs give only forces or Berry phases, impose symmetry and sum rules, find the modes, and apply Gonze and Lee's formulas.", "caveats": ["Our DFT code calculated the response to a field and the vibrations at Γ by perturbation theory in HSEsol, for the relaxed crystal. The force constants come from a coarser k-mesh than usual, and are corrected by the change that r²SCAN shows between the two. The field's k-mesh was a little too coarse. So the response is corrected by two thirds of the change that r²SCAN shows from that mesh to a converged one, since HSE06's electronic permittivity changed by about that share in our tests."]}, "structure": {"cell": {"a": 11.014, "b": 7.455, "c": 5.324}, "sites": [["Ca", "4c", 0.0417, 0.25, 0.0423], ["Ta", "8d", 0.1409, 0.5052, 0.5392], ["O", "4c", 0.1446, 0.25, 0.4466], ["O", "4c", 0.3781, 0.25, 0.1624], ["O", "8d", 0.0233, 0.5403, 0.2712], ["O", "8d", 0.2124, 0.0613, 0.8697]], "relaxed_in": "HSEsol", "starting_structure": "a measured one from the Crystallography Open Database"}, "values": {"electronic_permittivity": 4.3, "static_permittivity": 35.4, "refractive_index": 2.074, "birefringence": 0.152, "lowest_optical_vibration_at_Γ_in_cm⁻¹": 51, "highest_vibration_at_Γ_without_the_longitudinal_shift_in_cm⁻¹": 934, "highest_vibration_at_Γ_with_the_longitudinal_shift_in_cm⁻¹": 934}, "notes_on_the_results": {"notes": ["Our DFT code calculated the response to a field and the vibrations at Γ by perturbation theory in HSEsol, for the relaxed crystal. The force constants come from a coarser k-mesh than usual, and are corrected by the change that r²SCAN shows between the two. The field's k-mesh was a little too coarse. So the response is corrected by two thirds of the change that r²SCAN shows from that mesh to a converged one, since HSE06's electronic permittivity changed by about that share in our tests. Uncorrected, its mean is 4.26.", "Electronic permittivity ε∞, with the ions held: 4.40 along a, 4.56 along b and 3.94 along c, with a mean of 4.30. Well below the gap and above the vibrations, the mean gives a refractive index of 2.074, and the birefringence is 0.152.", "Born charges in e, as means over directions: Ca +2.59 (principal values +2.26, +2.39 and +3.12), Ta +6.86 (principal values +5.42, +7.35 and +7.81), O1 −2.89 (principal values −5.80, −1.61 and −1.26), O2 −2.87 (principal values −5.53, −1.76 and −1.32), O3 −2.54 (principal values −3.70, −2.24 and −1.68), O4 −2.74 (principal values −5.24, −1.78 and −1.19).", "Static permittivity, with the ions free and the cell held: 37.2 along a, 53.7 along b and 15.3 along c, with a mean of 35.4. Of the 31.1 that the ions add to the mean, 8.99 comes from the vibration at 132 cm⁻¹ (kinetic energy 63% Ta and 27% O), 5.32 from that at 213 cm⁻¹ (65% O and 30% Ca) and 4.45 from that at 217 cm⁻¹ (75% O and 18% Ca). The lowest vibration that adds 0.1 or more is at 112 cm⁻¹ (65% Ta, 21% O and 14% Ca), and adds 2.91. The polar vibrations' mean frequency, weighted by what each adds and taken over inverse squares, is 170 cm⁻¹.", "Optical vibrations at Γ, without the longitudinal shift, run from 51 to 934 cm⁻¹, and number 105. The lowest one's kinetic energy is 92% Ta, and the highest one's 99% O. With the field that a long polar wave brings, the polar vibrations reach 921 cm⁻¹ at most, so the highest frequency is still the 934 of one that isn't polar."]}, "run_times": {"this_calculation": ["Our DFT code, HSEsol DFPT Γ-point phonons with their ground state (36 atoms, 18 k-points): 40 min on 32 vCPUs (AMD EPYC).", "Our DFT code, r²SCAN DFPT Γ-point phonons with their ground state, 2 runs (36 atoms): 7.1 min (18 k-points) and 7.7 min (24 k-points) on 16 vCPUs (AMD EPYC).", "Our DFT code, HSEsol single point (36 atoms, 8 k-points): 47 s on 16 vCPUs (AMD EPYC).", "Our DFT code, HSEsol DFPT permittivity and Born charges with their ground state (36 atoms, 8 k-points): 14 min on 16 vCPUs (Intel Xeon).", "Our DFT code, r²SCAN DFPT permittivity and Born charges with their ground state, 2 runs (36 atoms): 64 s (8 k-points) and 2.9 min (24 k-points, 128-point k-mesh for the field's response in a reduced basis) on 16 vCPUs (AMD EPYC).", "Together these used 30 vCPU-hours."]}}